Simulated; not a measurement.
{"series": "Ce on Sr's site in different crystals", "what_changes": "the host, in order of its band gap", "about": "These values are gathered from the members' own records, and the series may have further members that aren't given here. A pair of members is compared in the methods that have both. The methods disagree on it if two put it in opposite orders, each by more than any stated margin, and it's otherwise too close to tell if one is within that margin. Signs are counted likewise. A percentage is null where the mean size is within the margin. Agreement between methods doesn't show that they're right.", "quantities": [{"quantity": "formation energy from the elements at 0 K, with the Fermi level in mid-gap, in eV", "methods_and_checks": ["The guest comes from its element at 0 K, and any atom that it replaces returns to its own, so no compound limits their chemical potentials. The Fermi level is in the middle of HSE06's gap, and each method has its own lowest charge there. The elements have r²SCAN's structures and magnetic orders in each method, but for weak moments and moves worth under 0.05 eV, and any change that r²SCAN found in a larger supercell is added in each. Unless it's noted otherwise, the r²SCAN and rev-vdW-DF2 values are VASP's, shifted by our DFT code's difference from it on single points in r²SCAN. The HSE06 value comes from the same code and supercells as its levels, with no dispersion forces. The rev-vdW-DF2 value comes from single points in VASP on r²SCAN's structures and spins, at each charge within 0.5 eV of the lowest in r²SCAN. HSE06's and rev-vdW-DF2's formation energies haven't been checked against measurements."], "members": [{"member": "SrTiO3 (Pm-3m)", "note": "The host is probably unstable at 0 K.", "r²SCAN": -2.66, "rev-vdW-DF2": -2.37}, {"member": "SrBi2Ta2O9 (Cmc2_1)", "r²SCAN": -2.53, "rev-vdW-DF2": -2.26}], "agreement": {"margin": 0.1, "rev-vdW-DF2 against r²SCAN": {"on_each_member's_sign": {"agree": 2, "disagree": 0}, "on_each_pair's_order": {"agree": 1, "disagree": 0}, "mean_difference": 0.28, "mean_absolute_difference_as_percent_of_the_mean_size": 10.8, "mean_absolute_difference_in_changes_between_members_as_percent_of_their_mean_size": 15.4}}}]}